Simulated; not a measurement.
{"formula": "LaSbO4", "space_group": "P2_1/c", "property": "point defect", "of": {"defect": "O vacancy", "site": ["O", "4e", 0.0877, 0.1244, 0.333]}, "method": {"name": "r²SCAN supercell at one k-point, searched from several starting structures in PBEsol, corrected for its size, and set against HSE06's band edges", "program": "VASP 6.6.1, with our DFT code for the band edges and the permittivity, and pydefect 0.10.1 for the correction", "known_error": "Seven anion vacancies' levels were 0.6 eV from measured ones on average; formation energies were 0.5 eV off for Schottky and Frenkel pairs, nearly all in halides, and a like calculation of neutral oxygen vacancies was 0.8 eV off."}, "notes": ["The remaining notes are on the crystal's structure and ground state.", "The gap in r²SCAN is typically 20 to 30% too narrow, by our tests."], "caution": "Some of these results are doubtful; see the notes after them.", "values": {"host_band_gap_eV": 4.96, "stable_charges": [2, 0], "further_charges_may_be_stable": true, "transition_levels": [{"charges": "+2/0", "above_valence_band_eV": 2.43, "below_conduction_band_eV": 2.53}], "formation_energy_with_fermi_level_at_valence_band_top_eV": {"+2": -3.32, "+1": -0.82, "0": 1.54}, "formation_energy_with_fermi_level_in_mid_gap_eV": 1.54, "growth_for_these_energies": {"favours_the_defect": "most", "chemical_potentials_from_elements_at_0_K_eV": {"O": -2.16}, "in_equilibrium_with": ["solid La₃SbO₇ from the Materials Project", "solid La₃Sb₅O₁₂ from the Materials Project"]}, "opposite_growth": {"chemical_potentials_from_elements_at_0_K_eV": {"O": -1.1}, "in_equilibrium_with": ["O₂ gas at 1000 K and 1 bar"], "adds_to_formation_energy_eV": 1.06}, "capture_of_a_carrier": {"charge_before": 1, "captures": "hole", "zero_phonon_line_eV": 2.5, "relaxation_energy_eV": 1.63, "mean_phonon_energy_meV": 43, "huang_rhys_factor": 38.2, "classical_barrier_to_nonradiative_capture_eV": 0.12, "emission_peak_if_radiative_eV": 0.87, "emission_width_at_300_K_eV": 0.75}}, "structure": {"cell": {"a": 5.421, "b": 5.095, "c": 13.672, "beta": 109.52}, "sites": [["La", "4e", 0.1553, 0.1994, 0.1638], ["Sb", "4e", 0.4189, 0.2485, 0.4306], ["O", "4e", 0.0877, 0.1244, 0.333], ["O", "4e", 0.2563, 0.5638, 0.4722], ["O", "4e", 0.3632, 0.0714, 0.5552], ["O", "4e", 0.4948, 0.1045, 0.8136]], "relaxed_in": "r²SCAN", "starting_structure": "a calculated one from the Materials Project"}, "ground_state": {"method": "r²SCAN", "program": "our DFT code", "energy_above_hull_meV_per_atom": 0, "magnetic_order": "none"}, "notes_on_the_results": {"notes": ["Charges from +2 to 0 were calculated, in a supercell of 96 atoms whose images lie 10.8 Å apart. There, at one mean-value k-point, away from Γ, VASP relaxed seven defect structures with PBEsol, and then, with r²SCAN, the best at each charge that the defect held. A relaxation stops, often at its first step in the second functional, once it is predicted to gain under 4 meV more in the first or 8 meV in the second, and that gain is counted. One that runs out of steps may have up to 50 meV left. The size correction (after Kumagai and Oba) uses a static permittivity of 12.4 to 18.3 by axis. Of three sites it is on the one that is lowest at a charge of +2, by 0.54 and 0.54 eV in PBEsol. Its other charges were started only there, and on another site its levels may differ. Of the four sites that O has, only three were calculated.", "Aligned by the mean electrostatic potential, HSE06's valence-band top lies 0.78 eV below r²SCAN's, and its conduction-band bottom 0.34 eV above r²SCAN's, whose gap is 3.84 eV with the supercell's settings. These values leave out spin–orbit coupling, which hardly changes the ground state's gap. Unless it is said below, a deep level stays put while those edges move, so its depth changes by that edge's shift.", "The level (+2/0) takes more than one electron at once, but there the charge +1 lies 0.07 eV higher, so near that a negative U isn't shown.", "At a charge of +2, its nearest Sb (at first 1.95 Å away) moves about 0.3 Å outwards. At a charge of 0, its nearest Sb (at first 1.95 Å away) moves about 0.25 Å inwards.", "At a charge of +1 the defect can capture a hole from the valence-band top, which frees 2.50 eV. The atoms then move, by 5.6 amu^½ Å in mass-weighted distance, and give 1.63 eV to phonons, so the emission peaks at 0.87 eV. Of that relaxation, 0.32 eV is the correction for the cell's size, mostly for the ions' polarisation beyond it. The motion and its forces are only those within the cell. By the forces that set off that motion, the phonons' mean energy is 43 meV, and so the Huang–Rhys factor is 38. That makes the band 0.62 eV wide at half its height in the cold, and 0.75 eV at 300 K. The two states' parabolas cross 0.12 eV up, which is the classical barrier to capture without light. Any error in HSE06's gap passes into these energies. This capture is at the level (+2/+1), 2.50 eV above the valence-band top and 2.46 eV below the conduction-band bottom. That isn't among the levels above, since the state at a charge of +1 misses being stable by 0.07 eV where it comes nearest. In that state, with one unpaired electron and 79% of the atoms' spin on one Sb and three O, its nearest Sb (at first 1.95 Å away) moves by under 0.05 Å on average. Stiff modes rule the phonons' mean energy, so the Huang–Rhys factor is a lower bound. The hole is taken from its band's edge, though by this method it first traps itself in this crystal, by 0.83 eV, which would lower the zero-phonon line by as much. In our tests in GaN, this method's emission peaks were 0.15 to 0.9 eV too low.", "No run was made at a negative charge, since the search stops where PBEsol shows no level of the defect's own for more electrons, so such a state isn't ruled out.", "O₂ is taken as no richer than at 1000 K and 1 bar, and all else is at 0 K. With the Fermi level less than 1.66 eV above the valence-band top its energy is below zero, so it would form until it had pushed the Fermi level back.", "HSE06 often makes so wide a gap too narrow, by a few tenths of an eV or, in the widest, by over 2 eV, so levels may lie further from one edge or both than is given, and one just inside the true gap may be missed. The edges' error also passes into the formation energies of charged states, and of those with a shallow or localised carrier.", "The remaining notes are on the crystal's structure and ground state.", "Only estimates put some other structures of this formula higher, so one may still be lower. They rest partly on a stored DFT result in ABINIT's r²SCAN, shifted by a fit to the scale of our DFT code's r²SCAN, and partly on a structure that a learned potential relaxed, and DFT didn't."]}, "run_times": {"this_property": ["Our DFT code, r²SCAN single point (24 atoms, 32 k-points): 17 s on 4 vCPUs (AMD EPYC).", "Our DFT code, HSE06 single point (24 atoms, 18 k-points): 1.7 min on 16 vCPUs (AMD EPYC).", "Our DFT code, r²SCAN single point with band energies (24 atoms, 60 k-points, bands at 4 k-points): 11 s on 16 vCPUs (AMD EPYC).", "Our DFT code, r²SCAN DFPT Γ-point phonons, permittivity and Born charges with their ground state (24 atoms, 32 k-points, further k-points of its own for the field's response): 80 s on 16 vCPUs (AMD EPYC).", "pydefect, finite-size charge corrections, 10 runs: 2 to 3 s each on 4 vCPUs (AMD EPYC), summing to 25 s.", "Its runs, timed or not, include those on the perfect crystal, and any on an element, but not those behind its hull of competing phases."]}}